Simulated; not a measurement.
{"formula": "K2Se2O7", "space_group": "C2/c", "property": "shifts of the vibrations at Γ with pressure", "method": {"name": "harmonic modes at Γ, from force constants by perturbation theory in r²SCAN, in cells with 2% less and more volume, with the shape and atoms relaxed", "program": "The DFT code, with our own scripts for the modes and their slopes", "known_error": "In our tests on 14 insulators without moments, half of 62 measured slopes, all under 10 cm⁻¹ per GPa, were met within 0.4, and nine in ten within 1.1."}, "notes": ["A Grüneisen parameter is −d ln ν/d ln V, and a slope is that times the frequency over the bulk modulus, both at zero pressure and 0 K.", "Under 50 cm⁻¹ neither a Grüneisen parameter nor a slope counts as a value, since a small error in the forces can change them much.", "In our tests, two codes' Grüneisen parameters differed by up to 0.15 for lines above 170 cm⁻¹, and mostly by up to 0.4 for those from 90 to 150, and none under 90 was compared. For a line near 90 cm⁻¹ that pressure softens fast, they were −5.9 and −4.4.", "Polar modes are taken at their transverse frequencies.", "The cell's angles change too, so the axes' changes needn't add up to the volume's.", "The remaining notes are on the crystal's structure and ground state.", "The gap in r²SCAN is typically 20 to 30% too narrow, by our tests."], "caution": "The crystal's structure or ground state is in some doubt; see the notes after the results.", "values": {"highest_mode_slope_cm-1_per_GPa": 7.0, "highest_mode_gruneisen_parameter": 0.19, "least_gruneisen_parameter_of_modes_from_50_cm-1": -0.01, "modes": [{"frequency_cm-1": 27, "symmetry": "Bg", "allowed_in": "Raman", "gruneisen_parameter": null, "slope_cm-1_per_GPa": null, "kinetic_energy_and_motion": "O 45%, Se 32%, K 22%"}, {"frequency_cm-1": 51, "symmetry": "Bg", "allowed_in": "Raman", "gruneisen_parameter": 0.6, "slope_cm-1_per_GPa": 1.1, "kinetic_energy_and_motion": "Se 52%, O 34%; shifts Se₂O₇ groups"}, {"frequency_cm-1": 60, "symmetry": "Bu", "allowed_in": "infrared", "gruneisen_parameter": 1.5, "slope_cm-1_per_GPa": 3.5, "kinetic_energy_and_motion": "O 36%, Se 34%, K 30%; turns Se₂O₇ groups"}, {"frequency_cm-1": 66, "symmetry": "Au", "allowed_in": "infrared", "gruneisen_parameter": 2.1, "slope_cm-1_per_GPa": 5.3, "kinetic_energy_and_motion": "O 78%, K 19%; bends Se₂O₇ groups"}, {"frequency_cm-1": 67, "symmetry": "Ag", "allowed_in": "Raman", "gruneisen_parameter": 1.3, "slope_cm-1_per_GPa": 3.3, "kinetic_energy_and_motion": "Se 37%, O 34%, K 30%"}, {"frequency_cm-1": 73, "symmetry": "Bg", "allowed_in": "Raman", "gruneisen_parameter": 2.6, "slope_cm-1_per_GPa": 7.1, "kinetic_energy_and_motion": "Se 53%, O 46%; shifts Se₂O₇ groups"}, {"frequency_cm-1": 75, "symmetry": "Ag", "allowed_in": "Raman", "gruneisen_parameter": 2.1, "slope_cm-1_per_GPa": 6.0, "kinetic_energy_and_motion": "O 68%, Se 22%"}, {"frequency_cm-1": 80, "symmetry": "Ag", "allowed_in": "Raman", "gruneisen_parameter": 1.5, "slope_cm-1_per_GPa": 4.7, "kinetic_energy_and_motion": "O 49%, Se 30%, K 21%"}, {"frequency_cm-1": 83, "symmetry": "Au", "allowed_in": "infrared", "gruneisen_parameter": 2.5, "slope_cm-1_per_GPa": 7.7, "kinetic_energy_and_motion": "Se 42%, O 37%, K 21%; turns Se₂O₇ groups"}, {"frequency_cm-1": 88, "symmetry": "Bu", "allowed_in": "infrared", "gruneisen_parameter": 1.4, "slope_cm-1_per_GPa": 4.8, "kinetic_energy_and_motion": "O 76%, K 21%; turns Se₂O₇ groups"}, {"frequency_cm-1": 95, "symmetry": "Bg", "allowed_in": "Raman", "gruneisen_parameter": 2.6, "slope_cm-1_per_GPa": 9.5, "kinetic_energy_and_motion": "O 58%, K 28%; turns Se₂O₇ groups"}, {"frequency_cm-1": 104, "symmetry": "Bg", "allowed_in": "Raman", "gruneisen_parameter": 2.4, "slope_cm-1_per_GPa": 9.6, "kinetic_energy_and_motion": "K 66%, O 32%"}, {"frequency_cm-1": 107, "symmetry": "Ag", "allowed_in": "Raman", "gruneisen_parameter": 1.4, "slope_cm-1_per_GPa": 5.7, "kinetic_energy_and_motion": "K 60%, O 30%"}, {"frequency_cm-1": 114, "symmetry": "Ag", "allowed_in": "Raman", "gruneisen_parameter": 3.0, "slope_cm-1_per_GPa": 13.0, "kinetic_energy_and_motion": "K 78%"}, {"frequency_cm-1": 116, "symmetry": "Bu", "allowed_in": "infrared", "gruneisen_parameter": 3.2, "slope_cm-1_per_GPa": 14.2, "kinetic_energy_and_motion": "K 77%"}, {"frequency_cm-1": 119, "symmetry": "Au", "allowed_in": "infrared", "gruneisen_parameter": 2.8, "slope_cm-1_per_GPa": 12.7, "kinetic_energy_and_motion": "K 86%"}, {"frequency_cm-1": 123, "symmetry": "Bg", "allowed_in": "Raman", "gruneisen_parameter": 2.9, "slope_cm-1_per_GPa": 13.5, "kinetic_energy_and_motion": "K 54%, O 42%"}, {"frequency_cm-1": 126, "symmetry": "Bu", "allowed_in": "infrared", "gruneisen_parameter": 2.5, "slope_cm-1_per_GPa": 12.0, "kinetic_energy_and_motion": "K 56%, O 33%"}, {"frequency_cm-1": 130, "symmetry": "Au", "allowed_in": "infrared", "gruneisen_parameter": 1.2, "slope_cm-1_per_GPa": 6.1, "kinetic_energy_and_motion": "K 69%, O 20%"}, {"frequency_cm-1": 136, "symmetry": "Bu", "allowed_in": "infrared", "gruneisen_parameter": 2.1, "slope_cm-1_per_GPa": 11.0, "kinetic_energy_and_motion": "O 65%, K 30%; bends Se₂O₇ groups"}, {"frequency_cm-1": 139, "symmetry": "Au", "allowed_in": "infrared", "gruneisen_parameter": 2.7, "slope_cm-1_per_GPa": 14.2, "kinetic_energy_and_motion": "K 58%, O 28%"}, {"frequency_cm-1": 146, "symmetry": "Bg", "allowed_in": "Raman", "gruneisen_parameter": 2.0, "slope_cm-1_per_GPa": 10.9, "kinetic_energy_and_motion": "O 63%, K 32%"}, {"frequency_cm-1": 150, "symmetry": "Ag", "allowed_in": "Raman", "gruneisen_parameter": 2.3, "slope_cm-1_per_GPa": 12.9, "kinetic_energy_and_motion": "O 48%, K 35%, Se 17%; bends Se₂O₇ groups"}, {"frequency_cm-1": 154, "symmetry": "Bg", "allowed_in": "Raman", "gruneisen_parameter": 2.2, "slope_cm-1_per_GPa": 12.8, "kinetic_energy_and_motion": "K 79%"}, {"frequency_cm-1": 159, "symmetry": "Bu", "allowed_in": "infrared", "gruneisen_parameter": 2.4, "slope_cm-1_per_GPa": 14.6, "kinetic_energy_and_motion": "O 55%, K 39%"}, {"frequency_cm-1": 163, "symmetry": "Au", "allowed_in": "infrared", "gruneisen_parameter": 1.8, "slope_cm-1_per_GPa": 11.3, "kinetic_energy_and_motion": "O 52%, Se 25%, K 23%; bends Se₂O₇ groups"}, {"frequency_cm-1": 164, "symmetry": "Ag", "allowed_in": "Raman", "gruneisen_parameter": 2.1, "slope_cm-1_per_GPa": 13.1, "kinetic_energy_and_motion": "K 65%, O 24%"}, {"frequency_cm-1": 221, "symmetry": "Ag", "allowed_in": "Raman", "gruneisen_parameter": 0.44, "slope_cm-1_per_GPa": 3.7, "kinetic_energy_and_motion": "O 91%; bends Se₂O₇ groups"}, {"frequency_cm-1": 222, "symmetry": "Au", "allowed_in": "infrared", "gruneisen_parameter": 0.37, "slope_cm-1_per_GPa": 3.2, "kinetic_energy_and_motion": "O 92%; bends Se₂O₇ groups"}, {"frequency_cm-1": 229, "symmetry": "Bg", "allowed_in": "Raman", "gruneisen_parameter": 0.33, "slope_cm-1_per_GPa": 2.9, "kinetic_energy_and_motion": "O 85%; bends Se₂O₇ groups"}, {"frequency_cm-1": 231, "symmetry": "Ag", "allowed_in": "Raman", "gruneisen_parameter": 0.57, "slope_cm-1_per_GPa": 5.0, "kinetic_energy_and_motion": "O 76%, Se 24%; bends Se₂O₇ groups"}, {"frequency_cm-1": 238, "symmetry": "Bu", "allowed_in": "infrared", "gruneisen_parameter": 0.51, "slope_cm-1_per_GPa": 4.7, "kinetic_energy_and_motion": "O 82%, Se 17%; bends Se₂O₇ groups"}, {"frequency_cm-1": 240, "symmetry": "Au", "allowed_in": "infrared", "gruneisen_parameter": 0.62, "slope_cm-1_per_GPa": 5.7, "kinetic_energy_and_motion": "O 84%, Se 15%; bends Se₂O₇ groups"}, {"frequency_cm-1": 316, "symmetry": "Bg", "allowed_in": "Raman", "gruneisen_parameter": 0.12, "slope_cm-1_per_GPa": 1.4, "kinetic_energy_and_motion": "O 98%; bends Se₂O₇ groups"}, {"frequency_cm-1": 328, "symmetry": "Bu", "allowed_in": "infrared", "gruneisen_parameter": 0.09, "slope_cm-1_per_GPa": 1.1, "kinetic_energy_and_motion": "O 88%; bends Se₂O₇ groups"}, {"frequency_cm-1": 336, "symmetry": "Bu", "allowed_in": "infrared", "gruneisen_parameter": 0.09, "slope_cm-1_per_GPa": 1.1, "kinetic_energy_and_motion": "O 79%, Se 21%; bends Se₂O₇ groups"}, {"frequency_cm-1": 351, "symmetry": "Ag", "allowed_in": "Raman", "gruneisen_parameter": -0.01, "slope_cm-1_per_GPa": -0.1, "kinetic_energy_and_motion": "O 80%, Se 20%; bends Se₂O₇ groups"}, {"frequency_cm-1": 362, "symmetry": "Au", "allowed_in": "infrared", "gruneisen_parameter": 0.07, "slope_cm-1_per_GPa": 0.9, "kinetic_energy_and_motion": "O 82%, Se 17%; bends Se₂O₇ groups"}, {"frequency_cm-1": 368, "symmetry": "Bg", "allowed_in": "Raman", "gruneisen_parameter": 0.15, "slope_cm-1_per_GPa": 2.1, "kinetic_energy_and_motion": "O 77%, Se 23%; bends Se₂O₇ groups"}, {"frequency_cm-1": 368, "symmetry": "Bu", "allowed_in": "infrared", "gruneisen_parameter": 0.11, "slope_cm-1_per_GPa": 1.5, "kinetic_energy_and_motion": "O 81%, Se 19%; bends Se₂O₇ groups"}, {"frequency_cm-1": 376, "symmetry": "Ag", "allowed_in": "Raman", "gruneisen_parameter": 0.28, "slope_cm-1_per_GPa": 4.0, "kinetic_energy_and_motion": "O 92%; bends Se₂O₇ groups"}, {"frequency_cm-1": 378, "symmetry": "Au", "allowed_in": "infrared", "gruneisen_parameter": 0.29, "slope_cm-1_per_GPa": 4.2, "kinetic_energy_and_motion": "O 89%; bends Se₂O₇ groups"}, {"frequency_cm-1": 380, "symmetry": "Bg", "allowed_in": "Raman", "gruneisen_parameter": 0.24, "slope_cm-1_per_GPa": 3.5, "kinetic_energy_and_motion": "O 77%, Se 23%; bends Se₂O₇ groups"}, {"frequency_cm-1": 389, "symmetry": "Bu", "allowed_in": "infrared", "gruneisen_parameter": 0.2, "slope_cm-1_per_GPa": 3.0, "kinetic_energy_and_motion": "O 84%, Se 16%; bends Se₂O₇ groups"}, {"frequency_cm-1": 398, "symmetry": "Bg", "allowed_in": "Raman", "gruneisen_parameter": 0.18, "slope_cm-1_per_GPa": 2.7, "kinetic_energy_and_motion": "O 83%, Se 17%; bends Se₂O₇ groups"}, {"frequency_cm-1": 410, "symmetry": "Au", "allowed_in": "infrared", "gruneisen_parameter": 0.06, "slope_cm-1_per_GPa": 0.9, "kinetic_energy_and_motion": "O 63%, Se 37%; bends Se₂O₇ groups"}, {"frequency_cm-1": 421, "symmetry": "Ag", "allowed_in": "Raman", "gruneisen_parameter": 0.12, "slope_cm-1_per_GPa": 1.9, "kinetic_energy_and_motion": "O 67%, Se 33%; bends Se₂O₇ groups"}, {"frequency_cm-1": 538, "symmetry": "Au", "allowed_in": "infrared", "gruneisen_parameter": 0.3, "slope_cm-1_per_GPa": 6.2, "kinetic_energy_and_motion": "O 81%, Se 19%; stretches Se–O symmetrically"}, {"frequency_cm-1": 544, "symmetry": "Ag", "allowed_in": "Raman", "gruneisen_parameter": 0.31, "slope_cm-1_per_GPa": 6.4, "kinetic_energy_and_motion": "O 79%, Se 21%; stretches Se–O symmetrically"}, {"frequency_cm-1": 619, "symmetry": "Bu", "allowed_in": "infrared", "gruneisen_parameter": 0.12, "slope_cm-1_per_GPa": 2.9, "kinetic_energy_and_motion": "O 94%; stretches Se–O antisymmetrically"}, {"frequency_cm-1": 622, "symmetry": "Bg", "allowed_in": "Raman", "gruneisen_parameter": 0.14, "slope_cm-1_per_GPa": 3.4, "kinetic_energy_and_motion": "O 92%; stretches Se–O antisymmetrically"}, {"frequency_cm-1": 880, "symmetry": "Bu", "allowed_in": "infrared", "gruneisen_parameter": 0.18, "slope_cm-1_per_GPa": 6.2, "kinetic_energy_and_motion": "O 98%; stretches Se–O symmetrically"}, {"frequency_cm-1": 880, "symmetry": "Bg", "allowed_in": "Raman", "gruneisen_parameter": 0.19, "slope_cm-1_per_GPa": 6.3, "kinetic_energy_and_motion": "O 98%; stretches Se–O symmetrically"}, {"frequency_cm-1": 899, "symmetry": "Au", "allowed_in": "infrared", "gruneisen_parameter": 0.18, "slope_cm-1_per_GPa": 6.2, "kinetic_energy_and_motion": "O 95%; stretches Se–O symmetrically"}, {"frequency_cm-1": 901, "symmetry": "Ag", "allowed_in": "Raman", "gruneisen_parameter": 0.18, "slope_cm-1_per_GPa": 6.2, "kinetic_energy_and_motion": "O 95%; stretches Se–O symmetrically"}, {"frequency_cm-1": 927, "symmetry": "Ag", "allowed_in": "Raman", "gruneisen_parameter": 0.18, "slope_cm-1_per_GPa": 6.5, "kinetic_energy_and_motion": "O 78%, Se 22%; stretches Se–O antisymmetrically"}, {"frequency_cm-1": 929, "symmetry": "Bu", "allowed_in": "infrared", "gruneisen_parameter": 0.17, "slope_cm-1_per_GPa": 6.0, "kinetic_energy_and_motion": "O 77%, Se 23%; stretches Se–O antisymmetrically"}, {"frequency_cm-1": 935, "symmetry": "Au", "allowed_in": "infrared", "gruneisen_parameter": 0.18, "slope_cm-1_per_GPa": 6.3, "kinetic_energy_and_motion": "O 78%, Se 22%; stretches Se–O antisymmetrically"}, {"frequency_cm-1": 939, "symmetry": "Bg", "allowed_in": "Raman", "gruneisen_parameter": 0.17, "slope_cm-1_per_GPa": 5.9, "kinetic_energy_and_motion": "O 77%, Se 23%; stretches Se–O antisymmetrically"}, {"frequency_cm-1": 957, "symmetry": "Ag", "allowed_in": "Raman", "gruneisen_parameter": 0.18, "slope_cm-1_per_GPa": 6.6, "kinetic_energy_and_motion": "O 77%, Se 23%; stretches Se–O antisymmetrically"}, {"frequency_cm-1": 959, "symmetry": "Au", "allowed_in": "infrared", "gruneisen_parameter": 0.19, "slope_cm-1_per_GPa": 7.0, "kinetic_energy_and_motion": "O 77%, Se 23%; stretches Se–O antisymmetrically"}, {"frequency_cm-1": 960, "symmetry": "Bg", "allowed_in": "Raman", "gruneisen_parameter": 0.2, "slope_cm-1_per_GPa": 7.3, "kinetic_energy_and_motion": "O 78%, Se 22%; stretches Se–O antisymmetrically"}, {"frequency_cm-1": 964, "symmetry": "Bu", "allowed_in": "infrared", "gruneisen_parameter": 0.19, "slope_cm-1_per_GPa": 7.0, "kinetic_energy_and_motion": "O 77%, Se 23%; stretches Se–O antisymmetrically"}], "bulk_modulus_GPa": 26, "percent_change_of_axes_for_1_percent_of_volume": {"a": 0.35, "b": 0.35, "c": 0.28}}, "structure": {"cell": {"a": 12.833, "b": 7.536, "c": 7.499, "beta": 93.84}, "sites": [["K", "8f", 0.1454, 0.1469, 0.3668], ["Se", "8f", 0.1064, 0.321, 0.8717], ["O", "4e", 0, 0.5655, 0.25], ["O", "8f", 0.0557, 0.1988, 0.0216], ["O", "8f", 0.1632, 0.2001, 0.7279], ["O", "8f", 0.174, 0.4889, 0.9462]], "relaxed_in": "r²SCAN", "starting_structure": "a calculated one from the Materials Project"}, "ground_state": {"method": "r²SCAN", "program": "dft", "energy_above_hull_meV_per_atom": 0, "magnetic_order": "none"}, "notes_on_the_results": {"notes": ["A separate calculation of its harmonic spectrum, by frozen waves, found no imaginary mode at its own wavevectors.", "The remaining notes are on the crystal's structure and ground state.", "Learned potentials relaxed some other structures of this formula and put them higher, and DFT didn't calculate them, so one may still be lower."]}, "run_times": {"this_property": ["r²SCAN relaxation in a fixed cell, 9 runs (22 atoms, 5×5×5 k-mesh): from 15 s (2 steps) to 32 s (7 steps) on 16 vCPUs (AMD EPYC), summing to 3.6 min.", "r²SCAN DFPT Γ-point phonons with their ground state, 3 runs (22 atoms, 3×3×3 k-mesh): 19 to 91 s each on 16 vCPUs, summing to 2.6 min.", "Together these used 1.7 vCPU-hours."]}}